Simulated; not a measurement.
{"formula": "CuC2S2O6F6", "space_group": "P-1", "property": "infrared spectrum", "method": {"name": "r²SCAN+rVV10, from the harmonic vibrations at Γ and the Born charges, with those charges from Berry phases, and with the electronic permittivity in HSE06", "program": "dft", "known_error": "In our tests of r²SCAN on 200 measured infrared and Raman lines of 41 crystals, half of the frequencies were within 1.6% and nine in ten within 7%, soft ones worst, but no intensity was compared with a measurement; none of those tests was on a magnet."}, "notes": ["In our tests HSE06's electronic permittivity was 5% below the measured one in MnO, and 7 to 25% below PBEsol+U's in four oxides.", "By symmetry, the optical modes are 24Ag, seen in Raman spectra alone; and 24Au, seen in infrared spectra alone.", "Only a few kinds of bond are examined in naming a mode's motion, so it may also stretch others.", "The lines are at their harmonic, transverse frequencies. Stability away from Γ wasn't calculated. Intensities are areas, averaged over directions and for a mole of the formula as it's written. A relative one has the largest as 100, and is null where symmetry forbids the line. Only the main shares of the kinetic energy are given.", "The remaining notes are on the crystal's structure and ground state.", "r²SCAN binds monovalent Cu in oxides too weakly against divalent Cu and the metal, by about 0.1 eV for each Cu atom in our test against measurement. So it makes Cu₂O unstable against CuO and Cu, though the real one is stable.", "Without a U, the gap in r²SCAN+rVV10 of a compound with moments on an open d shell can be several times too narrow.", "r²SCAN+rVV10 can choose the wrong magnetic order, or give one to a crystal that really has none."], "structure": {"cell": {"a": 4.723, "b": 4.868, "c": 10.525, "alpha": 87.84, "beta": 77.39, "gamma": 61.93}, "sites": [["Cu", "1a", 0, 0, 0], ["C", "2i", 0.4438, 0.7936, 0.336], ["S", "2i", 0.4492, 0.2722, 0.8437], ["O", "2i", 0.1393, 0.2574, 0.8815], ["O", "2i", 0.2747, 0.994, 0.1171], ["O", "2i", 0.4189, 0.5745, 0.869], ["F", "2i", 0.1607, 0.7896, 0.3825], ["F", "2i", 0.3194, 0.4334, 0.6162], ["F", "2i", 0.4133, 0.0675, 0.3706]], "relaxed_in": "r²SCAN+rVV10", "starting_structure": "a measured one from the Crystallography Open Database"}, "values": {"infrared_active_lines": 24, "strongest_line_cm-1": 1170, "its_intensity_km_per_mol": 2102, "total_intensity_km_per_mol": 7404, "highest_polar_longitudinal_frequency_cm-1": 1337, "lines": [{"frequency_cm-1": 50, "symmetry": "Ag", "relative_intensity": null, "raman_active": true, "kinetic_energy": "F 79%", "motion": "shifts CF₃ groups"}, {"frequency_cm-1": 53, "symmetry": "Au", "relative_intensity": 0, "raman_active": false, "kinetic_energy": "F 57%, O 23%"}, {"frequency_cm-1": 58, "symmetry": "Au", "relative_intensity": 0, "raman_active": false, "kinetic_energy": "F 62%, O 20%"}, {"frequency_cm-1": 60, "symmetry": "Ag", "relative_intensity": null, "raman_active": true, "kinetic_energy": "F 79%", "motion": "shifts CF₃ groups"}, {"frequency_cm-1": 69, "symmetry": "Au", "relative_intensity": 0, "raman_active": false, "kinetic_energy": "F 99%", "motion": "turns CF₃ groups"}, {"frequency_cm-1": 77, "symmetry": "Ag", "relative_intensity": null, "raman_active": true, "kinetic_energy": "F 99%", "motion": "turns CF₃ groups"}, {"frequency_cm-1": 100, "symmetry": "Ag", "relative_intensity": null, "raman_active": true, "kinetic_energy": "O 53%, S 24%, F 22%", "motion": "shifts SO₃ groups"}, {"frequency_cm-1": 111, "symmetry": "Ag", "relative_intensity": null, "raman_active": true, "kinetic_energy": "O 60%, S 25%", "motion": "shifts SO₃ groups"}, {"frequency_cm-1": 141, "symmetry": "Ag", "relative_intensity": null, "raman_active": true, "kinetic_energy": "F 43%, O 32%, S 17%"}, {"frequency_cm-1": 150, "symmetry": "Au", "relative_intensity": 4, "raman_active": false, "kinetic_energy": "Cu 68%, O 18%"}, {"frequency_cm-1": 175, "symmetry": "Au", "relative_intensity": 2, "raman_active": false, "kinetic_energy": "O 49%, Cu 34%"}, {"frequency_cm-1": 205, "symmetry": "Au", "relative_intensity": 3, "raman_active": false, "kinetic_energy": "O 59%, Cu 22%, F 19%"}, {"frequency_cm-1": 215, "symmetry": "Au", "relative_intensity": 0, "raman_active": false, "kinetic_energy": "O 57%, F 24%, Cu 16%", "motion": "turns SO₃ groups"}, {"frequency_cm-1": 217, "symmetry": "Ag", "relative_intensity": null, "raman_active": true, "kinetic_energy": "O 56%, F 40%", "motion": "turns SO₃ groups"}, {"frequency_cm-1": 234, "symmetry": "Ag", "relative_intensity": null, "raman_active": true, "kinetic_energy": "O 55%, F 42%"}, {"frequency_cm-1": 262, "symmetry": "Ag", "relative_intensity": null, "raman_active": true, "kinetic_energy": "O 72%, F 25%", "motion": "turns SO₃ groups"}, {"frequency_cm-1": 266, "symmetry": "Au", "relative_intensity": 1, "raman_active": false, "kinetic_energy": "F 48%, Cu 28%, O 18%"}, {"frequency_cm-1": 271, "symmetry": "Au", "relative_intensity": 0, "raman_active": false, "kinetic_energy": "F 45%, O 32%, Cu 17%"}, {"frequency_cm-1": 332, "symmetry": "Au", "relative_intensity": 0, "raman_active": false, "kinetic_energy": "O 45%, F 45%"}, {"frequency_cm-1": 339, "symmetry": "Ag", "relative_intensity": null, "raman_active": true, "kinetic_energy": "O 49%, F 41%"}, {"frequency_cm-1": 354, "symmetry": "Ag", "relative_intensity": null, "raman_active": true, "kinetic_energy": "F 47%, O 45%"}, {"frequency_cm-1": 371, "symmetry": "Au", "relative_intensity": 2, "raman_active": false, "kinetic_energy": "O 50%, F 30%"}, {"frequency_cm-1": 381, "symmetry": "Ag", "relative_intensity": null, "raman_active": true, "kinetic_energy": "O 63%, F 24%"}, {"frequency_cm-1": 397, "symmetry": "Au", "relative_intensity": 2, "raman_active": false, "kinetic_energy": "O 53%, Cu 26%", "motion": "stretches Cu–O"}, {"frequency_cm-1": 516, "symmetry": "Ag", "relative_intensity": null, "raman_active": true, "kinetic_energy": "F 49%, O 39%"}, {"frequency_cm-1": 520, "symmetry": "Ag", "relative_intensity": null, "raman_active": true, "kinetic_energy": "F 50%, O 41%"}, {"frequency_cm-1": 521, "symmetry": "Au", "relative_intensity": 3, "raman_active": false, "kinetic_energy": "F 53%, O 34%", "motion": "bends CF₃ groups"}, {"frequency_cm-1": 527, "symmetry": "Au", "relative_intensity": 3, "raman_active": false, "kinetic_energy": "F 61%, O 29%", "motion": "bends CF₃ groups"}, {"frequency_cm-1": 576, "symmetry": "Ag", "relative_intensity": null, "raman_active": true, "kinetic_energy": "F 45%, O 35%"}, {"frequency_cm-1": 580, "symmetry": "Au", "relative_intensity": 2, "raman_active": false, "kinetic_energy": "F 40%, O 39%, S 16%"}, {"frequency_cm-1": 583, "symmetry": "Ag", "relative_intensity": null, "raman_active": true, "kinetic_energy": "O 43%, F 38%"}, {"frequency_cm-1": 596, "symmetry": "Au", "relative_intensity": 4, "raman_active": false, "kinetic_energy": "O 50%, F 26%, S 18%"}, {"frequency_cm-1": 607, "symmetry": "Au", "relative_intensity": 22, "raman_active": false, "kinetic_energy": "S 46%, O 36%", "motion": "bends SO₃ groups"}, {"frequency_cm-1": 637, "symmetry": "Ag", "relative_intensity": null, "raman_active": true, "kinetic_energy": "S 44%, O 41%", "motion": "bends SO₃ groups"}, {"frequency_cm-1": 765, "symmetry": "Ag", "relative_intensity": null, "raman_active": true, "kinetic_energy": "F 75%", "motion": "bends CF₃ groups"}, {"frequency_cm-1": 766, "symmetry": "Au", "relative_intensity": 0, "raman_active": false, "kinetic_energy": "F 75%", "motion": "bends CF₃ groups"}, {"frequency_cm-1": 1005, "symmetry": "Au", "relative_intensity": 53, "raman_active": false, "kinetic_energy": "O 65%, C 18%", "motion": "stretches S–O symmetrically"}, {"frequency_cm-1": 1060, "symmetry": "Ag", "relative_intensity": null, "raman_active": true, "kinetic_energy": "O 71%", "motion": "stretches S–O symmetrically"}, {"frequency_cm-1": 1117, "symmetry": "Ag", "relative_intensity": null, "raman_active": true, "kinetic_energy": "O 51%, S 41%", "motion": "stretches S–O antisymmetrically"}, {"frequency_cm-1": 1140, "symmetry": "Au", "relative_intensity": 26, "raman_active": false, "kinetic_energy": "O 39%, S 31%, C 23%", "motion": "stretches S–O antisymmetrically"}, {"frequency_cm-1": 1163, "symmetry": "Au", "relative_intensity": 36, "raman_active": false, "kinetic_energy": "C 73%, F 24%", "motion": "stretches C–F antisymmetrically"}, {"frequency_cm-1": 1169, "symmetry": "Ag", "relative_intensity": null, "raman_active": true, "kinetic_energy": "C 73%, F 24%", "motion": "stretches C–F antisymmetrically"}, {"frequency_cm-1": 1170, "symmetry": "Au", "relative_intensity": 100, "raman_active": false, "kinetic_energy": "C 54%, F 18%, O 18%", "motion": "stretches C–F antisymmetrically"}, {"frequency_cm-1": 1171, "symmetry": "Ag", "relative_intensity": null, "raman_active": true, "kinetic_energy": "C 71%, F 23%", "motion": "stretches C–F antisymmetrically"}, {"frequency_cm-1": 1192, "symmetry": "Au", "relative_intensity": 15, "raman_active": false, "kinetic_energy": "C 52%, O 21%", "motion": "stretches C–S"}, {"frequency_cm-1": 1200, "symmetry": "Ag", "relative_intensity": null, "raman_active": true, "kinetic_energy": "C 60%, F 18%", "motion": "stretches C–F symmetrically"}, {"frequency_cm-1": 1260, "symmetry": "Au", "relative_intensity": 71, "raman_active": false, "kinetic_energy": "O 57%, S 41%", "motion": "stretches S–O antisymmetrically"}, {"frequency_cm-1": 1266, "symmetry": "Ag", "relative_intensity": null, "raman_active": true, "kinetic_energy": "O 55%, S 41%", "motion": "stretches S–O antisymmetrically"}]}, "ground_state": {"method": "r²SCAN+rVV10", "program": "dft", "energy_above_hull_meV_per_atom": 128, "magnetic_order": "antiferromagnetic"}, "notes_on_the_results": {"notes": ["The Born charges, as means over directions and each element's atoms, are 2.18 for Cu, 2.01 for C, 3.04 for S, −1.34 for O and −0.71 for F. A line's dipole needn't follow from the mean Born charges, since their principal values run from 1.64 to 2.68 for Cu, from 1.92 to 3.89 for S, from −2.68 to −0.66 for O and from −1.37 to −0.30 for F.", "The remaining notes are on the crystal's structure and ground state.", "Its volume ends 6% smaller than in the measured structure from which it began. The calculation leaves out thermal and zero-point expansion."]}, "run_times": {"this_property": ["r²SCAN+rVV10 finite-difference Γ-point phonons with their ground state (34 atoms, 72 k-points, spin-polarised): 5.9 h on 16 vCPUs (AMD EPYC).", "r²SCAN+rVV10 single point with Berry-phase polarisation, 52 runs (34 atoms, 160 k-points, spin-polarised): 4.8 to 9.4 min each on 16 vCPUs (AMD EPYC), summing to 6.5 h.", "HSE06 single point (34 atoms, 20 k-points, spin-polarised): 77 s on 16 vCPUs (AMD EPYC).", "HSE06 DFPT permittivity and Born charges with their ground state (34 atoms, 20 k-points, spin-polarised): 25 min on 32 vCPUs (AMD EPYC).", "Together these used 213 vCPU-hours."]}}